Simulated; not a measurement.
{"subject": "Diffusion of one Hf adatom at a B step (with a triangular microfacet) of Ir(111)", "series": ["Adatoms at a B step (with a triangular microfacet) of Ir(111), in which the adatom changes", "Hf adatoms at a B step (with a triangular microfacet) of metals' close-packed faces, in which the substrate's metal changes"], "substrate": "The cell has Ir₉₆ and one adatom, in 10.84 × 12.72 Å at 90°, and is 24.9 Å high. It was cut from the fcc crystal (a = 3.834 Å in r²SCAN+rVV10), with close-packed rows along x, and its lowest 48 atoms are held. The slab is the vicinal (3 3 2) face, whose straight steps have no kinks and lie only five or six rows apart. The clean slab was relaxed in each semilocal method, also from one random shake, which found nothing lower by over 0.02 eV. No other reconstruction was tried, whatever the real face does.", "method": {"r²SCAN+rVV10": "Plane-wave PAW in the DFT code, with a cutoff of 570 eV (the middle of a smooth one), 3 × 3 k-points centred on Γ, Gaussian smearing of 0.15 eV extrapolated to zero, and a dipole correction. Sites and saddles were run without spin, unless a test of each found a lower magnetic state. Each site and saddle is converged to 0.03 eV/Å on DFT's own forces, and each saddle's DFT curvature along its path is negative or nearly zero, unless a doubt says otherwise. Forces had an SCF tolerance of 1e-6 eV an atom, which is looser than the default. Each energy had the default, and the program's search for lower electronic states.", "PBEsol": "Converged in the same way at its own lattice constant (-0.1%), with a cutoff of 420 eV. Its points began at r²SCAN+rVV10's, and it had no search of its own for other sites or paths.", "RPBE": "Converged in the same way at its own lattice constant (+1.4%), with a cutoff of 420 eV. Its points began at r²SCAN+rVV10's, and it had no search of its own for other sites or paths.", "search": "The learned potential PET-MAD-S v1.6.0 and then PET-OMAD-S v1.0.0, corrected to this case's 53 r²SCAN+rVV10 points, proposed the structures. From 18 unlike places it found 6 sites and traced 5 paths between sites, and 1 exchange with one surface atom, of which DFT followed the lowest if it came within about 0.6 eV of the hops. Every energy here is DFT's, but which sites a saddle joins, and the stability of each point in other directions, rest on that corrected potential.", "left_out": "The energies have no zero-point or thermal part, and no spin–orbit coupling. The cell is neutral, and the surface has no defects but those named."}, "known_errors": ["Against 5 measured barriers along steps, r²SCAN+rVV10's median error is 35% (0.27 eV), and against 10 measured Ehrlich–Schwoebel barriers it is 0.15 eV (120% of their mean size), with 0.68 eV the worst. PBEsol's are 39% and 136%, and RPBE's 30% and 98%. Always guessing the median measured value would err by 18% and 0.05 eV (44%), so both miss our marks. It was noticed afterwards that one measured descent probably counts from a trap at the step's brink. Counted so, r²SCAN+rVV10's median error falls to 0.10 eV (85%), which still misses. Real steps have kinks, at which descent can be easier. On flat faces, mostly of metals, r²SCAN+rVV10's barriers have a median error of 26% against 87 measurements, which misses our mark of 20%.", "Against 26 measured adsorption energies of metal atoms, nearly all on metals, r²SCAN+rVV10's median error is 26% (0.53 eV; always guessing the measured median gives 15%), and it binds too strongly in 21. That misses our mark of 10%.", "A harder search from other starts, begun on another potential, was made for 7 random cases of this sort (1 slower one had not ended, and may do worse). It changed none of 27 barriers by over 0.03 eV, and 1 more had a value in only one of the searches. Rearranged structures are only met by chance, and it met one over 0.1 eV below the usual search's lowest in none of those cases.", "In 4 random cases at steps, one more layer with a finer k-mesh and more vacuum changed barriers by a mean of 0.02 eV (4% of their mean size) and at most 0.05 eV, and adsorption energies by a mean of 0.01 eV (1% or less of their mean size) and at most 0.01 eV. It changed one case's Ehrlich–Schwoebel barriers by more, from +0.09 to -0.06 eV by a hop, and from -0.07 to -0.16 by exchange. Wider terraces weren't tried. "], "meanings": "An adsorption energy is from the clean slab and the free atom, and is negative where the atom binds. The terrace's hop runs along the step, between the first and second rows behind the edge's own. A barrier for descending counts from the lowest site at the brink, or from the terrace's if the brink has none. An Ehrlich–Schwoebel barrier is the descent's saddle less that of the terrace's hop. In an exchange the adatom takes the place of an atom of the edge, and pushes it out to the step's foot. Exchange on the terrace and along the foot isn't covered, though on some (100) faces it is the terrace's easier move.", "doubts": ["Some of these results are doubtful; see the notes after them."], "energies_eV": {"barrier for hopping on the terrace": {"r²SCAN+rVV10": 0.432, "PBEsol": 0.416, "RPBE": 0.398}, "barrier for hopping along the step's foot": {"r²SCAN+rVV10": 0.68, "PBEsol": 0.648, "RPBE": 0.596}, "barrier for descending by a hop": {"r²SCAN+rVV10": 0.951, "PBEsol": 0.899, "RPBE": 0.837}, "Ehrlich–Schwoebel barrier, by a hop": {"r²SCAN+rVV10": 0.653, "PBEsol": 0.565, "RPBE": 0.536}, "barrier for descending by exchange": {"r²SCAN+rVV10": 0.666, "PBEsol": 0.751, "RPBE": 0.656}, "Ehrlich–Schwoebel barrier, by exchange": {"r²SCAN+rVV10": 0.368, "PBEsol": 0.417, "RPBE": 0.355}, "energy at the step's foot, from the terrace": {"r²SCAN+rVV10": -1.037, "PBEsol": -1.018, "RPBE": -0.82}, "adsorption energy at the step's foot": {"r²SCAN+rVV10": -9.232, "PBEsol": -9.429, "RPBE": -8.006}}, "agreement_between_methods": ["The barrier for hopping along the step's foot spans 0.084 eV among these 3 methods, or 13% of their mean size.", "The adsorption energy at the step's foot spans 1.423 eV among these 3 methods, or 16% of their mean size.", "Of descent by a hop and descent by exchange, descent by exchange is lower in r²SCAN+rVV10, PBEsol and RPBE.", "They agree on the sign of each energy that more than one of them gives."], "rates_per_second": {"about": "At 25, 100, 250 and 400 °C, for crossing one copy of that saddle from the site that its barrier counts from, by transition-state theory with no tunnelling or recrossing. Every method takes r²SCAN+rVV10's prefactors, which treat the adatom alone, on a held slab, as a quantum harmonic oscillator. The prefactors haven't been checked against measurements, and an error of 0.1 eV in a barrier changes a rate 49-fold at 25 °C and 5.6-fold at 400 °C.", "hopping on the terrace": {"prefactor": "2.0e12, 2.0e12, 2.0e12, 2.0e12 (from vibrations of 2.5, 2.6 and 5.8 THz at the site, and 3.2 and 5.8 THz across the saddle)", "r²SCAN+rVV10": "1.0e5, 3.0e6, 1.4e8, 1.2e9", "PBEsol": "1.9e5, 4.9e6, 2.0e8, 1.6e9", "RPBE": "3.8e5, 8.6e6, 3.0e8, 2.1e9", "fastest_over_slowest": "3.8, 2.9, 2.1, 1.8"}, "hopping along the step's foot": {"prefactor": "1.4e12, 1.4e12, 1.4e12, 1.4e12 (from vibrations of 1.9, 2.9 and 4.8 THz at the site, and 4.3 and 4.4 THz across the saddle)", "r²SCAN+rVV10": "4.5e0, 9.3e2, 4.0e5, 1.2e7", "PBEsol": "1.6e1, 2.5e3, 8.1e5, 2.0e7", "RPBE": "1.2e2, 1.3e4, 2.6e6, 4.9e7", "fastest_over_slowest": "26, 14, 6.4, 4.3"}, "descending by a hop": {"prefactor": "2.0e12, 2.0e12, 2.0e12, 2.0e12 (from vibrations of 2.3, 2.7 and 5.7 THz at the site, and 3.2 and 5.5 THz across the saddle)", "r²SCAN+rVV10": "1.7e-4, 2.9e-1, 1.4e3, 1.5e5", "PBEsol": "1.3e-3, 1.5e0, 4.4e3, 3.7e5", "RPBE": "1.4e-2, 1.0e1, 1.7e4, 1.1e6", "fastest_over_slowest": "85, 35, 13, 7.1"}, "descending by exchange": {"prefactor": "2.0e12, 2.0e12, 2.0e12, 2.0e12 (assumed to be that for hopping on the terrace, so these rates may be tenfold off or more)", "r²SCAN+rVV10": "1.1e1, 2.1e3, 7.8e5, 2.1e7", "PBEsol": "4.1e-1, 1.5e2, 1.2e5, 4.9e6", "RPBE": "1.7e1, 2.8e3, 9.8e5, 2.5e7", "fastest_over_slowest": "40, 19, 8.2, 5.1"}}, "sites_and_saddles_in_r²SCAN+rVV10": {"terrace site": {"nearest_neighbours_A": "2 Ir at 2.48, 1 Ir at 2.49", "distance_beyond_the_edge's_row_A": -3.82, "height_over_the_edge's_row_A": 2.0, "most_displaced_atom_of_the_slab": "Ir, by 0.13 Å", "adatom's_Bader_charge_e": 1.47, "adatom's_Hirshfeld_moment_muB": 0.0, "change_in_the_work_function_eV": -1.05, "atoms_around_the_adatom_A": "Hf 0.00 0.00 0.00; Ir 1.43 -0.45 -1.97; Ir -1.43 -0.45 -1.97; Ir 0.00 1.94 -1.55; Ir 0.00 -2.73 -2.44; Ir 2.72 1.89 -1.65; Ir -2.72 1.89 -1.65; Ir 0.00 0.74 -4.05"}, "saddle on the terrace": {"energy_over_the_terrace_site_eV": 0.432, "nearest_neighbours_A": "2 Ir at 2.41, 1 Ir at 2.87", "distance_beyond_the_edge's_row_A": -3.35, "height_over_the_edge's_row_A": 1.99, "most_displaced_atom_of_the_slab": "Ir, by 0.15 Å", "adatom's_Bader_charge_e": 1.48, "adatom's_Hirshfeld_moment_muB": 0.0, "change_in_the_work_function_eV": -1.05, "adatom's_rough_share_of_the_motion_along_the_path": 0.92, "atoms_around_the_adatom_A": "Hf 0.00 0.00 0.00; Ir -0.80 1.53 -1.68; Ir 0.69 -0.95 -2.11; Ir 1.94 1.39 -1.59; Ir -2.10 -0.86 -2.04; Ir 0.62 3.69 -1.36; Ir 3.35 -0.86 -2.12; Ir -0.75 -3.19 -2.53; Ir -3.48 1.44 -1.74"}, "site at the brink": {"energy_over_the_terrace_site_eV": 0.134, "nearest_neighbours_A": "2 Ir at 2.47, 1 Ir at 2.50", "distance_beyond_the_edge's_row_A": -1.49, "height_over_the_edge's_row_A": 1.97, "most_displaced_atom_of_the_slab": "Ir, by 0.13 Å", "adatom's_Bader_charge_e": 1.45, "adatom's_Hirshfeld_moment_muB": 0.0, "change_in_the_work_function_eV": -1.07, "atoms_around_the_adatom_A": "Hf 0.00 0.00 0.00; Ir 1.44 -0.47 -1.96; Ir -1.44 -0.47 -1.96; Ir 0.00 1.89 -1.64; Ir 0.00 -2.71 -2.41; Ir -2.72 1.82 -1.66; Ir 2.72 1.82 -1.66; Ir 0.00 0.77 -4.04"}, "saddle of the descent by a hop": {"energy_over_the_terrace_site_eV": 1.085, "nearest_neighbours_A": "2 Ir at 2.37", "distance_beyond_the_edge's_row_A": 0.91, "height_over_the_edge's_row_A": 1.71, "most_displaced_atom_of_the_slab": "Ir, by 0.12 Å", "adatom's_Bader_charge_e": 1.26, "adatom's_Hirshfeld_moment_muB": 0.0, "change_in_the_work_function_eV": -1.05, "adatom's_rough_share_of_the_motion_along_the_path": 0.99, "atoms_around_the_adatom_A": "Hf 0.00 0.00 0.00; Ir 1.45 -0.58 -1.79; Ir -1.45 -0.58 -1.79; Ir 0.00 -2.82 -2.17; Ir 0.00 0.72 -3.70; Ir 4.07 -0.60 -1.85; Ir -4.07 -0.60 -1.85; Ir 2.74 -2.85 -2.19; Ir -2.74 -2.85 -2.19"}, "saddle of the descent by exchange": {"energy_over_the_terrace_site_eV": 0.8, "nearest_neighbours_A": "1 Ir at 2.43, 1 Ir at 2.54, 1 Ir at 2.59", "distance_beyond_the_edge's_row_A": -0.68, "height_over_the_edge's_row_A": 1.45, "most_displaced_atom_of_the_slab": "Ir, by 1.27 Å, with its neighbours 1 Hf at 2.43, 1 Ir at 2.53 Å", "adatom's_Bader_charge_e": 1.59, "adatom's_Hirshfeld_moment_muB": 0.0, "change_in_the_work_function_eV": -0.76, "adatom's_rough_share_of_the_motion_along_the_path": 0.27, "atoms_around_the_adatom_A": "Hf 0.00 0.00 0.00; Ir -0.20 2.17 -1.08; Ir 1.36 -1.35 -1.66; Ir -1.49 -1.33 -1.65; Ir 2.56 0.95 -1.25; Ir -2.67 0.99 -1.27; Ir -0.07 -0.13 -3.64; Ir 1.30 2.22 -3.20; Ir -0.07 -3.58 -2.05"}, "site at the step's foot": {"energy_over_the_terrace_site_eV": -1.037, "nearest_neighbours_A": "1 Ir at 2.56, 2 Ir at 2.67, 1 Ir at 2.71, 1 Ir at 2.72", "distance_beyond_the_edge's_row_A": 2.4, "height_over_the_edge's_row_A": 0.02, "most_displaced_atom_of_the_slab": "Ir, by 0.09 Å", "adatom's_Bader_charge_e": 1.65, "adatom's_Hirshfeld_moment_muB": 0.0, "change_in_the_work_function_eV": -0.48, "atoms_around_the_adatom_A": "Hf 0.00 0.00 0.00; Ir 0.00 -1.07 -2.33; Ir -1.37 1.26 -1.91; Ir 1.37 1.26 -1.91; Ir -1.37 -2.31 -0.40; Ir 1.37 -2.31 -0.40; Ir -2.73 -1.04 -2.28; Ir 2.73 -1.04 -2.28; Ir 0.00 3.55 -1.57"}, "saddle along the step's foot": {"energy_over_the_terrace_site_eV": -0.357, "nearest_neighbours_A": "2 Ir at 2.44, 2 Ir at 2.77", "distance_beyond_the_edge's_row_A": 2.32, "height_over_the_edge's_row_A": 0.01, "most_displaced_atom_of_the_slab": "Ir, by 0.16 Å", "adatom's_Bader_charge_e": 1.62, "adatom's_Hirshfeld_moment_muB": 0.0, "change_in_the_work_function_eV": -0.53, "adatom's_rough_share_of_the_motion_along_the_path": 0.96, "atoms_around_the_adatom_A": "Hf 0.00 0.00 0.00; Ir 0.00 -2.42 -0.34; Ir 0.00 1.44 -1.98; Ir 1.38 -0.96 -2.21; Ir -1.38 -0.96 -2.21; Ir 2.72 -2.29 -0.37; Ir -2.72 -2.29 -0.37; Ir 2.72 1.35 -1.95; Ir -2.72 1.35 -1.95; Ir 1.37 3.64 -1.57; Ir -1.37 3.64 -1.57"}}, "clean_surface": {"work_function_eV": {"r²SCAN+rVV10": 5.41, "PBEsol": 5.41, "RPBE": 5.15}}, "free_atom": {"moment_muB": {"r²SCAN+rVV10": 2.0, "PBEsol": 2.0, "RPBE": 2.0}}, "notes_on_the_results": {"doubts": ["For the terrace site, saddle on the terrace, site at the step's foot and clean slab, the program warned in r²SCAN+rVV10 that it couldn't rule out a lower magnetic state."]}, "run_times": ["r²SCAN+rVV10 relaxation of a bulk metal in the DFT code (1 atoms): 12 s on 8 vCPUs (AMD EPYC).", "r²SCAN+rVV10 relaxation of a clean slab (96 atoms): 2,454 s on 16 vCPUs (AMD EPYC).", "search for sites and paths on the learned potential PET-MAD-S v1.6.0 (97 atoms): 353 s on 8 vCPUs (Intel Xeon).", "r²SCAN+rVV10 single points that steer the search in the DFT code, 7 runs (97 atoms): 17 to 34 s each on one H100.", "search for sites and paths on the learned potential PET-OMAD-S v1.0.0, corrected to the DFT points so far, 5 runs (97 atoms): 169 to 280 s each on 8 vCPUs (AMD EPYC).", "r²SCAN+rVV10 points that settle a minimum, and its search for lower states, in the DFT code, 3 runs (97 atoms): 100 to 135 s each on one H100.", "r²SCAN+rVV10 points that settle a saddle, and its search for lower states, in the DFT code, 6 runs (97 atoms): 116 to 197 s each on one H100.", "r²SCAN+rVV10 single point of a clean slab, with the search for lower states, in the DFT code (96 atoms): 2,422 s on 16 vCPUs (AMD EPYC).", "r²SCAN+rVV10 states of a free atom in the DFT code (1 atoms): 61 s on 8 vCPUs (AMD EPYC).", "r²SCAN+rVV10 single points for the adatom's vibrations in the DFT code, 6 runs (97 atoms): 32 to 43 s each on one H100.", "PBEsol relaxation of a bulk metal in the DFT code (1 atoms): 8 s on 8 vCPUs (AMD EPYC).", "PBEsol relaxation of a clean slab, 2 runs (96 atoms): 67 to 348 s each on 16 vCPUs (AMD EPYC).", "PBEsol single point of a clean slab, with the search for lower states, in the DFT code (96 atoms): 370 s on 16 vCPUs (AMD EPYC).", "PBEsol states of a free atom in the DFT code (1 atoms): 22 s on 8 vCPUs (AMD EPYC).", "PBEsol points that settle a minimum, and its search for lower states, in the DFT code, 3 runs (97 atoms): 28 to 44 s each on one H100.", "PBEsol points that settle a saddle, and its search for lower states, in the DFT code, 4 runs (97 atoms): 36 to 60 s each on one H100.", "RPBE relaxation of a bulk metal in the DFT code (1 atoms): 9 s on 8 vCPUs (AMD EPYC).", "RPBE relaxation of a clean slab, 2 runs (96 atoms): 52 to 372 s each on 16 vCPUs (AMD EPYC).", "RPBE single point of a clean slab, with the search for lower states, in the DFT code (96 atoms): 360 s on 16 vCPUs (AMD EPYC).", "RPBE states of a free atom in the DFT code (1 atoms): 27 s on 8 vCPUs (AMD EPYC).", "RPBE points that settle a minimum, and its search for lower states, in the DFT code, 3 runs (97 atoms): 28 to 42 s each on one H100.", "RPBE points that settle a saddle, and its search for lower states, in the DFT code, 4 runs (97 atoms): 33 to 42 s each on one H100."]}